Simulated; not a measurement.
{"formula": "ReCl6", "space_group": "R-3", "property": "a calculation that gave no result", "of": {"calculation": "magnetocrystalline anisotropy", "settings": {"functional": "r2SCAN", "self-consistent": false}}, "method": {"name": "magnetocrystalline anisotropy, for the crystal as relaxed in r²SCAN+rVV10", "program": "dft"}, "notes": ["The remaining notes are on the crystal's structure and ground state.", "The crystal's molecules are separate and have unpaired electrons, so the run could miss a gap that needs those to stay on their own molecules, or the molecules to distort or pair up.", "Without a U, r²SCAN+rVV10 can turn an insulating oxide or halide with moments into a metal.", "The magnetic orders were compared without spin–orbit coupling, which is strong on Re, and can change which is lowest.", "r²SCAN+rVV10 can give a metal moments that are too large, or that the real one lacks, and can choose the wrong order."], "caution": "The crystal's structure or ground state is in some doubt; see the notes after the results.", "structure": {"cell": {"a": 5.942, "c": 16.279}, "sites": [["Re", "3a", 0, 0, 0], ["Cl", "18f", 0.0049, 0.3163, 0.0806]], "relaxed_in": "r²SCAN+rVV10", "starting_structure": "a calculated one from the Materials Project"}, "ground_state": {"method": "r²SCAN+rVV10", "program": "dft", "energy_above_hull_meV_per_atom": 0, "magnetic_order": "ferromagnetic"}, "notes_on_the_results": {"notes": ["The anisotropy is not settled, since the spins' response to spin–orbit coupling could not be solved.", "The remaining notes are on the crystal's structure and ground state.", "The Re ions lie on a symmetry axis and, by a rough count from the net moment, may have their d level partly filled. Uniform strains that split it led to no clearly lower state, but no run started from a Jahn–Teller distortion that alternates from ion to ion. So r²SCAN+rVV10 could have missed a gap that needs such a distortion, or an order of the orbitals or charges."]}, "run_times": {"this_calculation": ["r²SCAN single point with force-theorem magnetic anisotropy, stopped by an error (7 atoms, 245 k-points, spin-polarised): 15 s on 16 vCPUs (AMD EPYC)."]}}